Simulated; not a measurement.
{"formula": "Cd3BeS4", "space_group": "P-43m", "property": "second-order optical susceptibility", "method": {"name": "r²SCAN perturbation theory to third order, for the electrons at low frequency with the ions held", "program": "The DFT code, with our own scripts for the figures over directions", "known_error": "In our tests on 17 crystals with gaps over 1.5 eV in r²SCAN, a main entry was typically 15% from the one measured with infrared light and at worst 3 times it, in NaNO₂, and small entries were far rougher."}, "notes": ["The response has local fields but no excitons, and keeps r²SCAN's own gap, which is about 2.2 eV on its k-mesh, though a mesh can miss the band edges.", "d is half of χ⁽²⁾, in Voigt's notation with x, y and z along a, b and c. Symmetry, and Kleinman's at low frequency, gives the entries that aren't listed, and all change sign in the inverted crystal.", "A powder's d is Kurtz and Perry's root mean square over orientations, which ignores phase matching. The largest d is a size, without its sign.", "A direction in square brackets is a lattice vector's.", "The remaining notes are on the crystal's structure and ground state.", "The gap in r²SCAN is typically 20 to 30% too narrow, by our tests."], "values": {"powder_d_pm_per_V": 8.92, "largest_d_with_pump_and_harmonic_polarised_alike_pm_per_V": 12.2, "light_polarised_for_that_d": "along [111]", "d_pm_per_V": {"d14": 10.6}, "refractive_index": 2.329, "miller_ratio_pm_per_V": 0.103}, "structure": {"cell": {"a": 5.616}, "sites": [["Cd", "3c", 0, 0.5, 0.5], ["Be", "1a", 0, 0, 0], ["S", "4e", 0.2216, 0.2216, 0.2216]], "relaxed_in": "r²SCAN", "starting_structure": "a calculated one from the Alexandria database"}, "ground_state": {"method": "r²SCAN", "program": "dft", "energy_above_hull_meV_per_atom": 51, "magnetic_order": "none"}, "notes_on_the_results": {"notes": ["Miller's ratio is the powder's d over the cube of the mean linear susceptibility. The run bounds its own numerical error at 0.03 pm/V in an entry of d."]}, "run_times": {"this_property": ["r²SCAN DFPT Raman tensors and χ⁽²⁾ with their ground state (8 atoms, 4×4×4 k-mesh, 6×6×6 k-mesh for the density and further k-points of its own for the field's response): 71 s on 16 vCPUs (Intel Xeon)."]}}